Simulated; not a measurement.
{"formula": "V3Mo2Au", "space_group": "P4/mmm", "property": "altermagnetism and spin splitting", "method": {"name": "r²SCAN", "program": "dft", "known_error": "Its classing of a given order agreed with a second analysis for all 137 antiferromagnets in our tests, so it is as sure as the calculated order and structure."}, "notes": ["In the calculated order, spins are parallel out to 5.55 Å, and opposed in all of the V2–V2 pairs at 5.82 Å and in none at 6.22 Å. An element's sites are numbered as they come in the structure. The real crystal's pattern can be another.", "The values leave out spin–orbit coupling.", "The remaining notes are on the crystal's structure and ground state.", "r²SCAN can give a metal moments that are too large, or that the real one lacks, and can choose the wrong order."], "values": {"is_altermagnet": false, "largest_spin_moment_within_a_sphere_μB": 1.18}, "structure": {"cell": {"a": 3.112, "c": 9.202}, "sites": [["V", "1a", 0, 0, 0], ["V", "2g", 0, 0, 0.3162], ["Mo", "2h", 0.5, 0.5, 0.1656], ["Au", "1d", 0.5, 0.5, 0.5]], "relaxed_in": "r²SCAN", "starting_structure": "a calculated one from the Alexandria database"}, "ground_state": {"method": "r²SCAN", "program": "dft", "energy_above_hull_meV_per_atom": 47, "magnetic_order": "antiferromagnetic"}, "notes_on_the_results": {"notes": ["It isn't an altermagnet, since a translation takes one spin's atoms to the other's, which makes the two spins' bands the same at every k-point. None of the orders that were searched is one."]}}